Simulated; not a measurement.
{"formula": "Sr4PSe2Cl", "space_group": "I4/mmm", "property": "refractive index and optical absorption", "method": {"name": "r²SCAN+rVV10 by independent particles, moved to HSE06's gap, without excitons, local fields, phonons or spin–orbit coupling", "program": "dft", "known_error": "In our tests on 54 crystals with direct gaps over 1.2 eV, it missed the refractive index measured below the gap by 3% on average, while Abbe numbers were about a quarter too high, and absorption near the edge was often only half the measured."}, "notes": ["The onsets share the error of HSE06's gap. In our tests on 150 semiconductors to which it gave 1 to 4 eV, HSE06 missed the measured gap by 0.3 eV on average, and was up to about 1 eV too narrow in ionic ones.", "Coordinates of k are in the reciprocal axes of the conventional cell.", "The remaining notes are on the crystal's structure and ground state.", "The gap in r²SCAN+rVV10 is typically 20 to 30% too narrow, by our tests."], "caution": "Some of these results are doubtful; see the notes after them.", "structure": {"cell": {"a": 6.167, "c": 12.54}, "sites": [["Sr", "4c", 0, 0.5, 0], ["Sr", "4e", 0, 0, 0.2345], ["P", "2a", 0, 0, 0], ["Se", "4d", 0, 0.5, 0.25], ["Cl", "2b", 0, 0, 0.5]], "relaxed_in": "r²SCAN+rVV10", "starting_structure": "a calculated one from the Alexandria database"}, "values": {"refractive_index_at_long_wavelengths": 2.25, "electronic_permittivity": 5.05, "refractive_index_at_589_nm": 2.53, "refractive_index_at_589_nm_by_polarisation": {"across c": 2.46, "along c": 2.67}, "birefringence_at_long_wavelengths": 0.035, "birefringence_at_589_nm": 0.203, "abbe_number": null, "onset_of_direct_absorption_at_1_per_μm_eV": 2.08, "onset_above_band_gap_eV": 0.08, "onset_of_direct_absorption_at_10_per_μm_eV": 2.95, "direct_absorption_at_589_nm_per_μm": 1.3, "efficiency_of_an_ideal_solar_cell_0.5_μm_thick_by_direct_absorption_percent": 19.8}, "ground_state": {"method": "r²SCAN+rVV10", "program": "dft", "energy_above_hull_meV_per_atom": 4, "magnetic_order": "none"}, "notes_on_the_results": {"notes": ["Every transition is moved up by 0.46 eV, which makes the least direct gap 2.03 eV, as in HSE06. The band gap in HSE06 is 2.00 eV, and without phonons nothing is absorbed between the two.", "The transition across r²SCAN+rVV10's least direct gap, at the zone-boundary point k = (0, 0, 1), is weak: its Kane energy 2|p|²/m is 0.77 eV, as a mean over polarisations (0.00 across c and 2.3 along c). Several states lie at each end, and the Kane energy is summed over those at one end. The first transition at that point whose mean Kane energy is 1 eV or more lies 0.52 eV higher.", "Some polarisation reaches 1 per μm at 2.04 eV, and at 2.24 eV all of them do, a spread of 0.20 eV. By axis, it is first reached at 2.24 eV across c and 2.04 eV along c.", "Up to 9 eV, the mean ε₂, smoothed by 0.1 eV, has a peak of 5.8 at 6.6 eV.", "Light of 589 nm lies above the direct gap, so the index there is the real part of a complex one, which we haven't tested and which can change fast with the wavelength. The mean index rises by 0.1682 from 656 to 486 nm, for an Abbe number of 9.1, which doesn't count, since the crystal absorbs at or near those wavelengths.", "Sunlight (AM1.5G) offers 14.5 mA/cm² above the band gap of 2.00 eV, of which a film 500 nm thick on a mirror, with no reflection at its front, absorbs 12.6. With only the radiative loss of a perfect absorber with that gap, a film's efficiency would be 19.8%."]}, "run_times": {"this_property": ["HSE06 single point with band energies (8 atoms, 75 k-points, bands at 3 k-points): 27 s on 16 vCPUs (Intel Xeon).", "r²SCAN+rVV10 single point with independent-particle optics (8 atoms, 75 k-points, 105 bands, k·p interpolation between the k-points): 50 s on 4 vCPUs (Intel Xeon).", "r²SCAN+rVV10 single point with independent-particle optics (8 atoms, 75 k-points, 1 k-point for the optics, 36 empty bands): 32 s on 4 vCPUs (Intel Xeon).", "Together these used 13 vCPU-minutes."]}}